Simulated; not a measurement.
{"step": "CH2C(N)CHO* + O* → CH2C(N)CO* + OH*", "face": "Cu(111)", "about": "Part of a network of reactions for the thermal atomic layer deposition of Cu on itself. The slab was cut from the crystal at rev-vdW-DF2's lattice (a = 3.608 Å), and is 6.2 Å thick, with its lowest 50% of atoms held. In rev-vdW-DF2's tests of this slab with Cl, CO and an adatom, a finer k-mesh than the energies' moved an energy of adsorption by up to 0.02 eV (1.4%), a wider cell (where the site was the same) by 0.03 eV (2.2%), and more held layers by 0.04 eV (3.0%), where the percentages are of those energies' mean size.", "method": "Plane-wave PAW DFT in our DFT code. rev-vdW-DF2 made the structures and vibrations, from starts that learned potentials proposed, and r²SCAN+rVV10, optB88-vdW and RPBE are single points on those structures. optB88-vdW is close kin to rev-vdW-DF2, so their agreement shows little, and RPBE has no dispersion, so it binds large fragments too weakly. A star marks what is adsorbed. Each fragment is alone in its cell on a clean face, where a film that grows is crowded and rough. Energies are electronic, with no zero-point energy unless they say so. The slab is Cu64, with its lowest 32 atoms held, in a cell of 0.90 nm² by 22.5 Å, with a dipole correction. Its k-mesh is 2×2 shifted for structures and 4×4 shifted for energies, which are extrapolated from a Gaussian smearing of 0.2 eV. Each energy had a search for lower electronic states. rev-vdW-DF2's also tested for a magnet, and the other methods have spin only where it found one. Wavenumbers are with the slab held still, so by the reduced mass the stretch of a bond to one of its atoms is too low, by up to about half where that atom is much the lighter. Reactants and products are each at their lowest found, and apart, from runs that aren't among those timed here. Atoms count as bonded within 1.22 times the sum of their covalent radii plus 0.1 Å, and hollows of different stacking aren't told apart.", "search": "The learned potential PET-MAD began 18 scans and 40 guesses with the bonds half made, and refined the lowest, which it also tried at 24 other places. Another learned potential climbed from 32 copies of the lowest tops. DFT tried 4 of the lowest paths, and a lower one may exist. Moves between sites and conformers are taken to be faster than the step. One calculator jumped between all these structures, which is the likely cause of any warning on its trajectory's energy.", "known_errors": ["Against 15 barriers of small molecules on Ru, Rh, Ir and NiAl, derived from measurements (three are those of functionals that match molecular beams, one of them RPBE), the mean absolute error was 0.41 eV (46% of the mean size) in rev-vdW-DF2, 0.50 (55%) in r²SCAN+rVV10, 0.35 (39%) in optB88-vdW and 0.16 (18%) in RPBE. On average rev-vdW-DF2 put the 7 from the gas 0.56 eV (77%) too low, the 5 splittings on the surface 0.29 eV (31%) too low and the 3 recombinations 0.28 eV (22%) too high. In rev-vdW-DF2, 29 differences between them of over 0.2 eV (0.87 on average) were 58% off, and 86% had the right sign. So rev-vdW-DF2 missed our pass mark (0.2 eV and 25%, with differences under 50% off and 85% right in sign). RPBE met it. Trends between faces are barely tested. No measured case had a halogen, a precursor or a large ligand, or was on Mo or a silicide.", "A random 162 steps were searched again on PET-MAD alone, about three times as hard and from another seed. In rev-vdW-DF2 its top was over 0.1 eV lower (about 14% of a typical barrier) in 24, and that much higher in 11. Only 10 of the lower ones were converged saddles that lead to the products, and those were at most 0.5 eV lower.", "As a test of the program alone, VASP made r²SCAN+rVV10 single points on the same structures for 1099 steps of smaller fragments without spin. Its barriers differed from our DFT code's by a mean 0.004 eV (0.6% of their mean size), and by at most 0.03."], "outcome": "The top is a saddle that was converged on DFT's forces, with a negative curvature along its mode. DFT relaxations from its two sides gave the structures before and after it. Those could stop at 0.05 eV/Å, so either may be a shelf and no true minimum.", "top_above_the_reactants_eV": {"rev-vdW-DF2": 1.34, "r²SCAN+rVV10": 1.4, "optB88-vdW": 1.44, "RPBE": 1.41, "range": "0.10 eV, 7% of their mean size (0.10 eV without RPBE)"}, "reaction_energy_eV": {"rev-vdW-DF2": 0.32, "r²SCAN+rVV10": 0.37, "optB88-vdW": 0.36, "RPBE": 0.3, "range": "0.07 eV, 21% of their mean size (0.05 eV without RPBE)", "signs": "agree"}, "rates": {"about": "By transition-state theory, at kT/h over the highest in free energy of the top and the two sides, with no tunnelling, diffusion or count of equivalent paths. Where two fragments meet, a constant is per site, and is to be multiplied by both coverages. The adsorbate's atoms vibrate harmonically on a rigid slab, with imaginary modes and those under 50 cm⁻¹ raised to that, which understates the entropy of what is loosely bound.", "°C": [200, 300, 400], "forward": {"rev-vdW-DF2_zero_point_change_to_the_top_eV": -0.25, "rev-vdW-DF2_prefactor_over_the_top_at_300_°C_per_s": "2.3e+13", "log10_rate_constant_per_s": {"rev-vdW-DF2": [1.5, 3.7, 5.2], "r²SCAN+rVV10": [0.9, 3.2, 4.8], "optB88-vdW": [0.5, 2.8, 4.5], "RPBE": [0.8, 3.1, 4.8], "range": [1.0, 0.9, 0.7], "range_without_RPBE": [1.0, 0.9, 0.7]}}, "backward": {"rev-vdW-DF2_zero_point_change_to_the_top_eV": -0.17, "rev-vdW-DF2_prefactor_over_the_top_at_300_°C_per_s": "5.5e+12", "log10_rate_constant_per_s": {"rev-vdW-DF2": [3.7, 5.3, 6.4], "r²SCAN+rVV10": [3.5, 5.2, 6.3], "optB88-vdW": [3.1, 4.8, 6.0], "RPBE": [2.7, 4.5, 5.8], "range": [1.0, 0.8, 0.6], "range_without_RPBE": [0.6, 0.5, 0.4]}}}, "in_rev-vdW-DF2": {"apart": {"CH2C(N)CHO*": "N to 3 Cu; O to 1 Cu", "O*": "O to 3 Cu", "CH2C(N)CO*": "N to 3 Cu; C to 1 Cu", "OH*": "O to 3 Cu"}, "along_the_path": {"before": {"eV_against_the_top_on_the_structures_mesh": -0.7, "parting_C6–H7_Å": 1.12, "forming_H7–O9_Å": 2.87, "bonded": "C to 2 Cu; C to 1 Cu; N to 3 Cu; O to 3 Cu"}, "top": {"eV_against_the_top_on_the_structures_mesh": 0.0, "parting_C6–H7_Å": 1.43, "forming_H7–O9_Å": 1.17, "bonded": "C to 1 Cu (×2); N to 3 Cu; O to 3 Cu"}, "after": {"eV_against_the_top_on_the_structures_mesh": -0.44, "parting_C6–H7_Å": 2.84, "forming_H7–O9_Å": 0.97, "bonded": "C to 1 Cu (×2); N to 3 Cu; O to 3 Cu"}}, "at_the_top": {"bonds_to_the_slab_Å": {"C1–Cu(s)": [2.34], "C4–Cu(s)": [2.19], "N5–Cu(s)": [1.95, 1.99, 2.24], "O9–Cu(s)": [1.95, 1.97, 2.02]}, "own_bonds_Å": {"C1–H2": 1.11, "C1–H3": 1.1, "C1–C4": 1.45, "C4–N5": 1.31, "C4–C6": 1.56, "C6–O8": 1.19, "H7–O9": 1.17}, "bader_charge_e": -1.49, "bader_charges_e": {"C1": -0.23, "H2": 0.05, "H3": 0.05, "C4": 0.53, "N5": -1.14, "C6": 0.88, "H7": 0.43, "O8": -1.03, "O9": -1.03}, "work_function_eV": {"clean": 5.02, "with_it": 5.16}, "d_band_centre_of_the_bonded_atoms_when_clean_eV": -2.44, "largest_move_of_a_slab_atom_Å": 0.16, "wavenumbers_cm-1": "1080i 47 117 136 145 187 246 266 301 328 372 416 489 505 560 669 694 864 978 1065 1085 1233 1359 1388 1779 2883 3042", "structure_Å": "C1 0.00 0.00 1.96; H2 0.92 -0.60 2.11; H3 -0.84 -0.40 2.54; C4 0.25 1.43 2.08; N5 1.15 2.11 1.43; C6 -0.78 2.23 2.95; H7 -1.96 2.45 2.18; O8 -0.55 2.72 4.01; O9 -2.68 2.68 1.28; Cu(s) -0.27 1.19 -0.03; Cu(s) 2.35 1.29 0.07; Cu(s) 1.07 3.56 0.14; Cu(s) -2.83 1.20 0.02; Cu(s) -4.10 3.52 0.11; Cu(s) -1.48 3.56 -0.01"}}, "run_times": ["a search for a fragment's poses with the learned potential PET-MAD (72 atoms): 620 s on 16 vCPUs (AMD EPYC).", "a search for a step's saddles with the learned potential PET-MAD (73 atoms): 1,937 s on 16 vCPUs (AMD EPYC).", "rev-vdW-DF2 search for a saddle and its ends in our DFT code, with the learned potential PET-MAD choosing the steps, 2 runs (73 atoms): 848 to 1,582 s each on 16 vCPUs (Intel Xeon).", "rev-vdW-DF2 relaxation of a slab in our DFT code (64 atoms): 33 s on 16 vCPUs (AMD EPYC).", "rev-vdW-DF2 single point on a slab in our DFT code, with a search for lower electronic states, 3 runs (64 to 73 atoms): 61 to 389 s each on 16 vCPUs (AMD EPYC, Intel Xeon).", "r²SCAN+rVV10 single point on a slab in our DFT code, with a search for lower electronic states, 2 runs (64 to 73 atoms): 156 to 197 s each on 16 vCPUs (AMD EPYC).", "optB88-vdW single point on a slab in our DFT code, with a search for lower electronic states, 2 runs (64 to 73 atoms): 51 to 74 s each on 16 vCPUs (AMD EPYC).", "RPBE single point on a slab in our DFT code, with a search for lower electronic states, 2 runs (64 to 73 atoms): 42 to 72 s each on 16 vCPUs (AMD EPYC).", "searches for saddles and their ends with a learned potential, and not DFT (73 atoms): 18 s on one shared H100.", "rev-vdW-DF2 force constants of an adsorbate by finite differences in our DFT code, 2 runs (73 atoms): 635 to 1,320 s each on 16 vCPUs (Intel Xeon)."]}